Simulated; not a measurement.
{"formula": "Ba3Sb2S7", "space_group": "C2/c", "property": "refractive index and optical absorption", "method": {"name": "r²SCAN+rVV10 by independent particles, moved to HSE06's gap, without excitons, local fields, phonons or spin–orbit coupling", "program": "dft", "known_error": "In our tests on 54 crystals with direct gaps over 1.2 eV, it missed the refractive index measured below the gap by 3% on average, while Abbe numbers were about a quarter too high, and absorption near the edge was often only half the measured."}, "notes": ["If p, d or f levels of Sb form a band edge, spin–orbit coupling mixes them, which can brighten a weak or forbidden transition, though not one that parity forbids.", "The onsets share the error of HSE06's gap. In our tests on 150 semiconductors to which it gave 1 to 4 eV, HSE06 missed the measured gap by 0.3 eV on average, and was up to about 1 eV too narrow in ionic ones.", "Coordinates of k are in the reciprocal axes of the conventional cell.", "The remaining notes are on the crystal's structure and ground state.", "The gap in r²SCAN+rVV10 is typically 20 to 30% too narrow, by our tests."], "structure": {"cell": {"a": 18.337, "b": 12.249, "c": 13.159, "beta": 110.14}, "sites": [["Ba", "8f", 0.0982, 0.0038, 0.1727], ["Ba", "8f", 0.1061, 0.4988, 0.1766], ["Ba", "8f", 0.131, 0.2551, 0.4428], ["Sb", "8f", 0.0836, 0.2769, 0.9079], ["Sb", "8f", 0.2304, 0.0283, 0.9897], ["S", "8f", 0.0523, 0.251, 0.6278], ["S", "8f", 0.0542, 0.2539, 0.1804], ["S", "8f", 0.0791, 0.4796, 0.9122], ["S", "8f", 0.0856, 0.0083, 0.9153], ["S", "8f", 0.1418, 0.2517, 0.1137], ["S", "8f", 0.2458, 0.1013, 0.6349], ["S", "8f", 0.2476, 0.1033, 0.362]], "relaxed_in": "r²SCAN+rVV10", "starting_structure": "a calculated one from the Materials Project"}, "values": {"refractive_index_at_long_wavelengths": 2.37, "electronic_permittivity": 5.61, "refractive_index_at_589_nm": 2.52, "refractive_index_at_589_nm_by_polarisation": {"along b": 2.48, "nearly perpendicular to the bc plane": 2.54, "at 4° from c": 2.56}, "birefringence_at_long_wavelengths": 0.064, "birefringence_at_589_nm": 0.081, "abbe_number": 9.9, "onset_of_direct_absorption_at_1_per_μm_eV": 2.84, "onset_above_band_gap_eV": 0.07, "onset_of_direct_absorption_at_10_per_μm_eV": 3.53, "direct_absorption_at_589_nm_per_μm": 0, "efficiency_of_an_ideal_solar_cell_0.5_μm_thick_by_direct_absorption_percent": 6.3}, "ground_state": {"method": "r²SCAN+rVV10", "program": "dft", "energy_above_hull_meV_per_atom": 0, "magnetic_order": "none"}, "notes_on_the_results": {"notes": ["Every transition is moved up by 0.64 eV, which makes the least direct gap 2.84 eV, as in HSE06. The band gap in HSE06 is 2.77 eV, and without phonons nothing is absorbed between the two.", "The transition across r²SCAN+rVV10's least direct gap, at a point near k = (0.4, 0.08, 0.29), is weak: its Kane energy 2|p|²/m is 0.22 eV, as a mean over polarisations. The first transition at that point whose mean Kane energy is 1 eV or more lies 1.45 eV higher.", "The polarisations' onsets lie close together: their spread, from where one reaches 1 per μm to where all do, is 0.06 eV.", "Up to 10 eV, the mean ε₂, smoothed, has peaks of 7.2 at 5.1 eV and 8.5 at 7.2 eV.", "Sunlight (AM1.5G) offers 3.3 mA/cm² above the band gap of 2.77 eV, of which a film 500 nm thick on a mirror, with no reflection at its front, absorbs 2.8 by direct transitions. With only the radiative loss of a perfect absorber with that gap, a film's efficiency would be 6.3%."]}, "run_times": {"this_property": ["HSE06 single point with band energies (48 atoms, 4 k-points, bands at 6 k-points): 86 s on 32 vCPUs (AMD EPYC).", "r²SCAN+rVV10 single point with independent-particle optics, 2 runs (48 atoms, 18 k-points): 1.8 min (1 k-point for the optics, 148 empty bands) and 32 min (303 empty bands) on 16 vCPUs (AMD EPYC).", "Together these used 9.7 vCPU-hours."]}}